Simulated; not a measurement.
{"formula": "MgMn4O8", "space_group": "R-3m", "property": "effective masses", "method": {"name": "r²SCAN+U without spin–orbit coupling or phonons, as the bare bands' conductivity masses, averaged over each edge's carriers at 300 K", "program": "The DFT code and BoltzTraP2 26.3.1"}, "notes": ["A carrier's mass is the harmonic mean over directions.", "The distance to the next band is the least at one k-point, among the states within 0.1 eV of the edge.", "The moments are held in their order, which a real crystal may have lost at 300 K. Another order, even of nearly the same energy, can halve or double a heavy mass.", "Values are capped at 50 mₑ. A heavier mass is only rough, and the interpolation's noise can make it far too light.", "These masses can depend strongly on the U, and with the same U two codes differed by a quarter in one of our tests. Real carriers in such a crystal may hop as small polarons, which are left out.", "The remaining notes are on the crystal's structure and ground state.", "In our tests on oxides, the gap in r²SCAN with a U missed measured ones by 0.5 eV on average, and was about as often too wide as too narrow.", "r²SCAN+U can choose the wrong magnetic order, or give one to a crystal that really has none."], "caution": "Some of these results are doubtful; see the notes after them.", "values": {"electron_mass_mₑ": 3.7, "electron_masses_by_direction_mₑ": {"in the ab plane": 2.5, "along c": "over 50"}, "electron_density_of_states_mass_mₑ": 12, "effective_density_of_conduction_states_at_300_K_per_cm3": 9.8e+20, "distance_to_the_next_conduction_band_of_its_spin_eV": 0.01, "hole_mass_mₑ": 1.9, "hole_masses_by_direction_mₑ": {"in the ab plane": 1.3, "along c": "over 50"}, "hole_density_of_states_mass_mₑ": 6.3, "effective_density_of_valence_states_at_300_K_per_cm3": 4e+20, "distance_to_the_next_valence_band_of_its_spin_eV": 0.49}, "structure": {"cell": {"a": 5.853, "c": 14.742}, "sites": [["Mg", "3a", 0, 0, 0], ["Mn", "3b", 0, 0, 0.5], ["Mn", "9d", 0.5, 0, 0.5], ["O", "6c", 0, 0, 0.2323], ["O", "18h", 0.1499, 0.8501, 0.097]], "relaxed_in": "r²SCAN+U (U = 1.7 eV on Mn)", "starting_structure": "a calculated one from the Alexandria database"}, "ground_state": {"method": "r²SCAN+U", "program": "dft", "energy_above_hull_meV_per_atom": 78, "magnetic_order": "antiferromagnetic", "kind_of_order_is_decided_in_this_method": false}, "notes_on_the_results": {"notes": ["Electrons: 2.51 mₑ in the ab plane and 200 along c, with a harmonic mean of 3.74. Their density-of-states mass, with all bands and valleys, is 11.5 mₑ. At the edge's own wavevector, the next band of its spin lies 0.16 eV higher. Among the states within 0.1 eV of the edge, that vertical distance falls to about 0.01 eV.", "Holes: 1.26 mₑ in the ab plane and 4300 along c, with a harmonic mean of 1.89. Their density-of-states mass, with all bands and valleys, is 6.34 mₑ. At the edge's own wavevector, the next band of its spin lies 0.79 eV lower. Among the states within 0.1 eV of the edge, that vertical distance falls to about 0.49 eV.", "The gap of these bands, 0.39 eV, is well under HSE06's, 1.41, but HSE06 can overstate the gaps of such compounds, so either may be the nearer.", "The real crystal may be a metal, without these band edges.", "The magnetic cell is twice as large as the crystal's primitive cell. That folds the bands, so the next band can be the same one, brought from another wavevector.", "The remaining notes are on the crystal's structure and ground state.", "Another structure of this formula, one from the Materials Project in space group R-3m too but with its atoms arranged differently, lies 26 meV per atom below the crystal.", "The magnetic order is undecided, since the lowest states are too close to rank with confidence.", "The gap depends on the order: in r²SCAN+U and on the same k-points, another state, with a net moment of 4.0 μB per formula unit, has a gap that is 0.16 eV narrower."], "on_the_method": {"known_error": "We have no test on magnets or on bands as narrow as its electrons', whose masses depend strongly on the functional and the U, and whose real carriers often hop as small polarons."}}, "run_times": {"this_property": ["r²SCAN+U single point with band energies, 7 runs (26 atoms, 200 k-points, spin-polarised): from 13 s (bands at 1 k-point) to 81 s (bands at 320 k-points) on 16 vCPUs (AMD EPYC), summing to 5.2 min.", "BoltzTraP2, band interpolation and Boltzmann transport (26 atoms, 10 bands, 460 irreducible k-points): 16 s on 4 vCPUs (AMD EPYC).", "Together these used 83 vCPU-minutes."]}}